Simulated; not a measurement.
{"formula": "Ti2NbC2", "space_group": "C2/c", "property": "optical response and colour of a metal", "method": {"name": "r²SCAN", "program": "dft", "known_error": "In our tests on 21 metals, its reflectance near 633 nm missed the measured one by 4 percentage points in the median, but by 19 to 28 in copper, TiN and AuAl₂, and in an earlier test by 38 in VN."}, "notes": ["The spectrum is that of independent particles, without local fields or spin–orbit coupling. The free electrons' damping isn't calculated, but taken as 0.1 eV. The transitions between bands are smeared by 0.1 eV, and their lifetimes, which would smooth peaks and dips, are left out.", "A reflectance is a flat surface's at normal incidence, and the colour is that of its mirror reflection in daylight. They and ε are means over polarisations. The film is free-standing and has that mean ε, and the sunlight is AM1.5G. The sphere is far smaller than the wavelength, and a value for a range is a mean over photon energy.", "The lowest plasmon is taken as the first energy at which ε₁ rises through zero with an ε₂ under 2, or under 5 if that zero is sharp. The strongest peak of energy loss can lie far higher. Over 8 eV ε₁ often grazes zero, so the plasmon can be many eV wide, and another zero could have counted. Its energy hasn't been tested against measurement."], "values": {"unscreened_plasma_energy_of_free_electrons_eV": 3.81, "least_unscreened_plasma_energy_over_polarisations_eV": 3.12, "polarisation_of_plasmon_and_onset": "in the direction in which the crystal conducts best", "lowest_plasmon_eV": 17.98, "interband_onset_eV": null, "reflectance_percent": {"450 nm": 43, "550 nm": 46, "633 nm": 50, "650 nm": 51}, "permittivity_at_633_nm": {"ε1": 2.6, "ε2": 18}, "interband_ε2": {"0.5 eV": 39, "0.75 eV": 27, "1 eV": 23, "1.25 eV": 20, "1.5 eV": 20, "2 eV": 17, "3 eV": 13, "5 eV": 11}, "colour_CIELAB": {"L*": 74, "a*": 2, "b*": 4, "C*": 5}, "sunlight_absorbed_by_an_opaque_piece_percent": 48, "daylight_through_a_10_nm_film_percent": 28, "width_of_hyperbolic_range_eV": 0.0, "absorption_of_a_small_sphere_in_water_um2_per_um3": {"400 to 700 nm": 15, "700 to 1350 nm": 5.8}, "mean_interband_ε2_from_800_to_2500_nm": 24}, "structure": {"cell": {"a": 5.342, "b": 9.266, "c": 5.353, "beta": 108.85}, "sites": [["Ti", "4e", 0, 0.0681, 0.25], ["Ti", "4e", 0, 0.7514, 0.25], ["Nb", "4e", 0, 0.4311, 0.25], ["C", "8f", 0.2462, 0.0863, 0.0016]], "relaxed_in": "r²SCAN", "starting_structure": "a calculated one from the Alexandria database"}, "ground_state": {"method": "r²SCAN", "program": "dft", "energy_above_hull_meV_per_atom": 62, "magnetic_order": "none"}, "notes_on_the_results": {"notes": ["The free electrons' plasma energy is 3.81 eV (4.4 at 53° from a, 3.8 along b and 3.1 at 34° from c). The plasmon is given for light polarised in the direction in which the crystal conducts best. That polarisation's ε₁ first rises through zero at 1.08 eV, but with an ε₂ of 23 that is too damped to count as a plasmon. The lowest zero that is sharp, or has little loss, is the plasmon at 17.98 eV.", "For light polarised in the direction in which the crystal conducts best, the ε₂ of the transitions between bands is already over 1 at 0.3 eV, the lowest energy that is looked at, so no onset is given. A clear window, in which it stays under 1 just above the plasmon, is looked for only where the plasmon lies under 5 eV.", "At 633 nm, depending on the polarisation, the reflectance runs from 47 to 52%, a contrast of 5 points.", "The absorption of a small sphere of it in water has no strong, clear peak between 0.5 and 5 eV, but rises to 44 μm² per μm³ by 5 eV. The sphere's plasmon needs ε₁ near −3.5 and a small ε₂.", "From 0.71 eV to 1.65 eV, ε₁ is negative for one polarisation and positive for another, and that is the widest of several such stretches. But to count as hyperbolic it has to be larger in size than ε₂ in both, and no such range is 0.05 eV wide. Within that stretch it comes nearest at 0.89 eV, where ε is −7.4 + 24i at 51° from a and 6.4 + 21i at 33° from c."]}, "run_times": {"this_property": ["r²SCAN single point with independent-particle optics (10 atoms, 8×8×8 k-mesh, 71 empty bands): 7.7 min on 16 vCPUs (AMD EPYC)."]}}